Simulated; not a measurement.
{"formula": "BaH2Br4", "space_group": "Fdd2", "property": "electric field gradients and quadrupole couplings", "method": {"name": "r²SCAN+rVV10", "program": "dft", "known_error": "In our tests on 74 crystals, 83 quadrupole couplings of various elements lay typically 10% from the measured ones, and within 25% four times in five, though small ones can be far off."}, "notes": ["The gradients are for atoms at rest. Vzz is the tensor's principal value of largest size. A coupling is the size of eQVzz/h, for the isotope's tabulated quadrupole moment Q (Stone, IAEA, INDC(NDS)-0833, 2021). A site's number counts its element's sites in the structure's order.", "Our tests had no ²H.", "The remaining notes are on the crystal's structure and ground state.", "The gap of a halide in r²SCAN+rVV10 is typically 25 to 35% too narrow, by our tests."], "caution": "The crystal's structure or ground state is in some doubt; see the notes after the results.", "structure": {"cell": {"a": 13.466, "b": 14.747, "c": 7.601}, "sites": [["Ba", "8a", 0, 0, 0], ["H", "16b", -0.0081, 0.2025, 0.3995], ["Br", "16b", 0.0938, 0.1968, -0.0769], ["Br", "16b", 0.0648, 0.1198, 0.3919]], "relaxed_in": "r²SCAN+rVV10", "starting_structure": "a calculated one from the Alexandria database"}, "values": {"sites": {"Ba": {"Vzz_1e21_V_per_m2": -6.26, "asymmetry": 0.16, "isotope": "137Ba", "quadrupole_coupling_size_MHz": 35.7, "highest_NQR_line_MHz": 17.9}, "H": {"Vzz_1e21_V_per_m2": 0.75, "asymmetry": 0.04, "isotope": "2H", "quadrupole_coupling_size_MHz": 0.052, "highest_NQR_line_MHz": 0.039}, "Br1": {"Vzz_1e21_V_per_m2": 17.7, "asymmetry": 0.67, "Vzz_axis": "towards a neighbouring H", "isotope": "79Br", "quadrupole_coupling_size_MHz": 132, "highest_NQR_line_MHz": 70.9}, "Br2": {"Vzz_1e21_V_per_m2": 40.6, "asymmetry": 0.18, "Vzz_axis": "towards a neighbouring H", "isotope": "79Br", "quadrupole_coupling_size_MHz": 303, "highest_NQR_line_MHz": 152}}}, "ground_state": {"method": "r²SCAN+rVV10", "program": "dft", "energy_above_hull_meV_per_atom": 58, "magnetic_order": "none"}, "notes_on_the_results": {"notes": ["By Löwdin's projections, Br1's p orbital along the axis of Vzz holds 1.68 electrons, and the two across it 1.87 each on average; Br2's p orbital along the axis of Vzz holds 1.47 electrons, and the two across it 1.90 each on average. These counts move charge from anions to cations, so they compare only between sites with like neighbours, and to about 0.03 electron. In our tests such counts followed large changes of a gradient, but not always those of about 10%.", "The remaining notes are on the crystal's structure and ground state.", "The crystal's relaxation moved far from the starting structure."]}, "run_times": {"this_property": ["r²SCAN+rVV10 single point with electric field gradients (14 atoms, 5×5×5 k-mesh): 18 s on 16 vCPUs (Intel Xeon).", "r²SCAN+rVV10 single point (14 atoms, 5×5×5 k-mesh): 14 s on 16 vCPUs (Intel Xeon).", "Together these used 8.5 vCPU-minutes."]}}